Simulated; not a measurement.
{"material": "β-AlIn₀.₅Ga₀.₅O₃/β-In₀.₂₅Ga₁.₇₅O₃ on β-Ga₂O₃(001)", "family": "junctions of β-Ga₂O₃'s alloys", "design": {"substrate": "beta-Ga2O3", "face": "001", "first": "beta-AlIn0.5Ga0.5O3", "second": "beta-In0.25Ga1.75O3"}, "junction": "β-AlIn₀.₅Ga₀.₅O₃/β-In₀.₂₅Ga₁.₇₅O₃ on β-Ga₂O₃(001)", "structure": "β-gallia", "substrate": "β-Ga₂O₃", "face": "(001)", "method": {"program": "dft", "version": "0.2.0 for most permittivities and relaxations of superlattices", "settings": "PAW at 520 eV. Each layer is relaxed in r²SCAN as a strained bulk crystal. Its band edges are those of a dielectric-dependent hybrid, which is PBE0 with its share of exact exchange set once to the inverse of the layer's electronic permittivity in r²SCAN. r²SCAN adds the shifts from a finer k-mesh and from spin–orbit coupling. The potentials at the atoms of an r²SCAN superlattice line up the two layers, whose middles are held while the interfaces relax, and the barriers are the mean of its two interfaces'."}, "check_against_measurements": {"summary": "The barrier for electrons was compared with 10 measured junctions of β-(Al,Ga)₂O₃ on β-Ga₂O₃ (Bhuiyan et al., 2020, 2021 and 2023; Wakabayashi et al., 2018), each a valence offset from photoemission plus measured gaps, with up to 52% Al, which was rounded to eighths. Its mean error was 0.07 eV in a value and 0.12 eV in a change between two junctions, but nine of the ten come from one laboratory and are uncertain by 0.15 to 0.2 eV, and four are on (100), which isn't offered here since its calculated value depends by up to 0.2 eV on where the alloy's cell is cut. The barrier for holes, on which the type of alignment rests, failed its check, and the face's effect, alloys with In or more Al, other substrates and the gaps are unchecked.", "properties": {"barrier for electrons": {"bar": "met", "least_change_taken_as_resolved": "0.2 eV"}}, "failed": {"barrier for holes": "an error in a change of 0.133 eV, against a bar of 0.06 and 0.125 for predicting no change"}}, "warnings": "An alloy is one small ordered cell, the interfaces are undoped, and the atoms don't vibrate. Whether a layer could be grown, or would relax its strain, separate or take another structure, is untested.", "definitions": "The barrier for electrons is the second layer's conduction edge less the first's, and that for holes is the first's valence edge less the second's. Of the four methods, the last is the result, and the only one that the check against measurements speaks of. The substrate only sets the lattice in the plane. Strain is positive under tension, against a lattice that in an alloy is interpolated linearly between calculated ones.", "barriers_from_the_first_layer_into_the_second_eV": {"r²SCAN": {"electrons": -0.266, "holes": 0.2}, "HSE06": {"electrons": -0.191, "holes": 0.196}, "dielectric-dependent hybrid": {"electrons": -0.285, "holes": 0.006}, "that hybrid with spin–orbit coupling": {"electrons": -0.285, "holes": 0.005}}, "calculated_alignment": "between straddling and staggered, as one barrier is under 0.1 eV", "layers": [{"material": "β-AlIn₀.₅Ga₀.₅O₃", "is_an_ordered_model_of_an_alloy": true, "strains_along_the_cell_vectors_in_the_plane_percent": [-1.14, -0.95], "principal_strains_in_the_plane_percent": [-1.14, -0.95], "strain_along_the_growth_percent": 1.13, "mean_bonds_A": {"In–O": 2.129, "Al–O": 1.969, "Al–O in tetrahedra": 1.788, "Ga–O in tetrahedra": 1.828}, "electronic_permittivity_r2scan": 3.44, "share_of_exact_exchange": 0.291, "orbitals_of_the_edges_r2scan": {"valence": {"O 2s": 0.005, "O 2p": 0.97, "Al 3p": 0.017}, "conduction": {"O 2s": 0.266, "O 2p": 0.131, "In 5s": 0.24, "In 5p": 0.022, "Al 3s": 0.103, "Al 3p": 0.01, "Ga 4s": 0.226}}, "gap_eV": {"r²SCAN": 2.951, "HSE06": 4.009, "dielectric-dependent hybrid": 5.141, "that hybrid with spin–orbit coupling": 5.142}, "structure_before_relaxing_A": {"symbols": ["O", "O", "O", "O", "O", "O", "O", "O", "O", "O", "O", "O", "In", "Al", "In", "Al", "Al", "Ga", "Al", "Ga"], "cell": [[12.254, 0.0, 0.0], [0.0, 3.039, 0.0], [-1.312956, 0.0, 5.706573]], "positions": [[1.877485, 0.0, 0.627723], [8.004485, 1.5195, 0.627723], [5.740554, 0.0, 1.466589], [11.867554, 1.5195, 1.466589], [9.560296, 0.0, 2.493773], [3.433296, 1.5195, 2.493773], [1.380748, 0.0, 3.212801], [7.507748, 1.5195, 3.212801], [5.20049, 0.0, 4.239984], [-0.92651, 1.5195, 4.239984], [9.063559, 0.0, 5.07885], [2.936559, 1.5195, 5.07885], [7.675372, 0.0, 1.791864], [1.548372, 1.5195, 1.791864], [3.265672, 0.0, 3.914709], [9.392672, 1.5195, 3.914709], [10.881984, 0.0, 1.169848], [4.754984, 1.5195, 1.169848], [0.05906, 0.0, 4.536726], [6.18606, 1.5195, 4.536726]]}, "structure_after_relaxing_A": {"symbols": ["O", "O", "O", "O", "O", "O", "O", "O", "O", "O", "O", "O", "In", "Al", "In", "Al", "Al", "Ga", "Al", "Ga"], "cell": [[12.254, 0.0, 0.0], [0.0, 3.039, 0.0], [-1.274202, 0.0, 5.734666]], "positions": [[1.663922, -0.0, 0.563453], [8.173168, 1.5195, 0.578152], [5.643856, -0.0, 1.464739], [11.813107, 1.5195, 1.430918], [9.800312, 0.0, 2.618166], [3.24516, 1.5195, 2.285575], [1.179486, -0.0, 3.1165], [7.734638, 1.5195, 3.449091], [5.335942, 0.0, 4.269928], [-0.833309, 1.5195, 4.303749], [9.315875, 0.0, 5.171214], [2.806629, 1.5195, 5.156514], [7.74507, 0.0, 1.920277], [1.377198, 1.5195, 1.688292], [3.234727, -0.0, 3.814389], [9.602599, 1.5195, 4.046374], [10.94249, 0.0, 1.196602], [4.66826, 1.5195, 1.116928], [0.037307, -0.0, 4.538065], [6.311538, 1.5195, 4.617738]]}}, {"material": "β-In₀.₂₅Ga₁.₇₅O₃", "is_an_ordered_model_of_an_alloy": true, "strains_along_the_cell_vectors_in_the_plane_percent": [-1.46, -1.52], "principal_strains_in_the_plane_percent": [-1.52, -1.46], "strain_along_the_growth_percent": 1.17, "mean_bonds_A": {"In–O": 2.132, "Ga–O": 1.998, "Ga–O in tetrahedra": 1.841}, "electronic_permittivity_r2scan": 3.8, "share_of_exact_exchange": 0.263, "orbitals_of_the_edges_r2scan": {"valence": {"O 2p": 0.981, "Ga 4p": 0.006, "Ga 3d": 0.006}, "conduction": {"O 2s": 0.312, "O 2p": 0.015, "In 5s": 0.109, "Ga 4s": 0.548, "Ga 4p": 0.015}}, "gap_eV": {"r²SCAN": 2.886, "HSE06": 4.015, "dielectric-dependent hybrid": 4.862, "that hybrid with spin–orbit coupling": 4.863}, "structure_before_relaxing_A": {"symbols": ["O", "O", "O", "O", "O", "O", "O", "O", "O", "O", "O", "O", "In", "Ga", "Ga", "Ga", "Ga", "Ga", "Ga", "Ga"], "cell": [[12.254, 0.0, 0.0], [0.0, 3.039, 0.0], [-1.362959, 0.0, 5.754953]], "positions": [[1.871985, 0.0, 0.633045], [7.998985, 1.5195, 0.633045], [5.727704, 0.0, 1.479023], [11.854704, 1.5195, 1.479023], [9.538445, 0.0, 2.514914], [3.411445, 1.5195, 2.514914], [1.352596, 0.0, 3.240038], [7.479596, 1.5195, 3.240038], [5.163338, 0.0, 4.27593], [-0.963662, 1.5195, 4.27593], [9.019057, 0.0, 5.121908], [2.892057, 1.5195, 5.121908], [7.659671, 0.0, 1.807055], [1.532671, 1.5195, 1.807055], [3.23137, 0.0, 3.947898], [9.35837, 1.5195, 3.947898], [10.871733, 0.0, 1.179765], [4.744733, 1.5195, 1.179765], [0.019308, 0.0, 4.575187], [6.146308, 1.5195, 4.575187]]}, "structure_after_relaxing_A": {"symbols": ["O", "O", "O", "O", "O", "O", "O", "O", "O", "O", "O", "O", "In", "Ga", "Ga", "Ga", "Ga", "Ga", "Ga", "Ga"], "cell": [[12.254, 0.0, 0.0], [0.0, 3.039, 0.0], [-1.348804, 0.0, 5.770142]], "positions": [[1.914232, -0.0, 0.655582], [8.081377, 1.5195, 0.494551], [5.555045, -0.0, 1.369079], [11.887179, 1.5195, 1.488186], [9.664921, 0.0, 2.616802], [3.373183, 1.5195, 2.511165], [1.341312, -0.0, 3.234414], [7.525289, 1.5195, 3.375339], [5.130381, -0.0, 4.235739], [-0.883006, 1.5195, 4.35643], [9.134903, -0.0, 5.192233], [2.839735, 1.5195, 5.059643], [7.617232, -0.0, 1.838399], [1.504669, 1.5195, 1.83345], [3.221014, 0.0, 3.899001], [9.467728, 1.5195, 4.037418], [10.899657, -0.0, 1.215373], [4.568241, 1.5195, 1.082777], [0.099043, -0.0, 4.63752], [6.109826, 1.5195, 4.568321]]}}], "superlattice": {"thicknesses_A": {"β-AlIn₀.₅Ga₀.₅O₃": 14.3, "β-In₀.₂₅Ga₁.₇₅O₃": 14.4}, "atoms_held": [1, 4, 7, 10, 13, 16, 19, 21, 23, 25, 26, 28, 31, 34, 37, 39, 41, 44, 46, 48, 51, 53, 54, 56, 58, 60, 63, 66, 69, 72, 75, 78, 80, 82, 85, 88, 91, 93, 95, 98], "structure_before_relaxing_A": {"symbols": ["O", "O", "O", "O", "O", "O", "O", "O", "O", "O", "O", "O", "O", "O", "O", "O", "O", "O", "O", "O", "O", "O", "O", "O", "O", "O", "O", "O", "O", "O", "In", "In", "In", "Al", "Al", "Al", "In", "In", "Al", "Al", "Al", "Al", "Al", "Ga", "Ga", "Ga", "Al", "Al", "Ga", "Ga", "O", "O", "O", "O", "O", "O", "O", "O", "O", "O", "O", "O", "O", "O", "O", "O", "O", "O", "O", "O", "O", "O", "O", "O", "O", "O", "O", "O", "O", "O", "In", "In", "Ga", "Ga", "Ga", "Ga", "Ga", "Ga", "Ga", "Ga", "Ga", "Ga", "Ga", "Ga", "Ga", "Ga", "Ga", "Ga", "Ga", "Ga"], "cell": [[12.254, 0.0, 0.0], [0.0, 3.039, 0.0], [5.696485, 0.0, 28.76202]], "positions": [[1.663922, 0.0, 0.563453], [12.64372, 0.0, 6.298119], [11.369518, 0.0, 12.032785], [8.173168, 1.5195, 0.578152], [6.898966, 1.5195, 6.312818], [5.624764, 1.5195, 12.047484], [5.643856, 0.0, 1.464739], [4.369654, 0.0, 7.199405], [3.095452, 0.0, 12.934071], [11.813107, 1.5195, 1.430918], [10.538905, 1.5195, 7.165584], [9.264703, 1.5195, 12.90025], [9.800312, 0.0, 2.618166], [8.52611, 0.0, 8.352832], [7.251908, 0.0, 14.087498], [3.24516, 1.5195, 2.285575], [1.970958, 1.5195, 8.020241], [12.950756, 1.5195, 13.754907], [1.179486, 0.0, 3.1165], [12.159284, 0.0, 8.851166], [7.734638, 1.5195, 3.449091], [6.460436, 1.5195, 9.183757], [5.335942, 0.0, 4.269928], [4.06174, 0.0, 10.004594], [11.420691, 1.5195, 4.303749], [10.146489, 1.5195, 10.038415], [9.315875, 0.0, 5.171214], [8.041673, 0.0, 10.90588], [2.806629, 1.5195, 5.156514], [13.786427, 1.5195, 10.89118], [7.74507, 0.0, 1.920277], [6.470868, 0.0, 7.654943], [5.196666, 0.0, 13.389609], [1.377198, 1.5195, 1.688292], [12.356996, 1.5195, 7.422958], [11.082794, 1.5195, 13.157624], [3.234727, 0.0, 3.814389], [1.960525, 0.0, 9.549055], [9.602599, 1.5195, 4.046374], [8.328397, 1.5195, 9.78104], [10.94249, 0.0, 1.196602], [9.668288, 0.0, 6.931268], [8.394086, 0.0, 12.665934], [4.66826, 1.5195, 1.116928], [3.394058, 1.5195, 6.851594], [14.373856, 1.5195, 12.58626], [12.291307, 0.0, 4.538065], [11.017105, 0.0, 10.272731], [6.311538, 1.5195, 4.617738], [5.037336, 1.5195, 10.352404], [10.308325, 0.0, 17.877318], [8.959521, 0.0, 23.64746], [4.22147, 1.5195, 17.716287], [15.126666, 1.5195, 23.486429], [13.949138, 0.0, 18.590815], [12.600334, 0.0, 24.360957], [8.027272, 1.5195, 18.709922], [6.678468, 1.5195, 24.480064], [5.805014, 0.0, 19.838538], [16.71021, 0.0, 25.60868], [11.767276, 1.5195, 19.732901], [10.418472, 1.5195, 25.503043], [11.084209, 0.0, 14.686008], [9.735405, 0.0, 20.45615], [8.386601, 0.0, 26.226292], [5.014186, 1.5195, 14.826933], [15.919382, 1.5195, 20.597075], [14.570578, 1.5195, 26.367217], [14.873278, 0.0, 15.687333], [13.524474, 0.0, 21.457475], [12.17567, 0.0, 27.227617], [8.859891, 1.5195, 15.808024], [7.511087, 1.5195, 21.578166], [6.162283, 1.5195, 27.348308], [6.6238, 0.0, 16.643827], [5.274996, 0.0, 22.413969], [16.180192, 0.0, 28.184111], [12.582632, 1.5195, 16.511237], [11.233828, 1.5195, 22.281379], [9.885024, 1.5195, 28.051521], [16.011325, 0.0, 19.060135], [14.662521, 0.0, 24.830277], [9.898762, 1.5195, 19.055186], [8.549958, 1.5195, 24.825328], [12.963911, 0.0, 15.350595], [11.615107, 0.0, 21.120737], [10.266303, 0.0, 26.890879], [6.956625, 1.5195, 15.489012], [5.607821, 1.5195, 21.259154], [16.513017, 1.5195, 27.029296], [7.03975, 0.0, 18.437109], [5.690946, 0.0, 24.207251], [12.962334, 1.5195, 18.304513], [11.61353, 1.5195, 24.074655], [9.84194, 0.0, 16.089114], [8.493136, 0.0, 21.859256], [7.144332, 0.0, 27.629398], [3.598723, 1.5195, 16.019915], [14.503919, 1.5195, 21.790057], [13.155115, 1.5195, 27.560199]]}, "structure_after_relaxing_A": {"symbols": ["O", "O", "O", "O", "O", "O", "O", "O", "O", "O", "O", "O", "O", "O", "O", "O", "O", "O", "O", "O", "O", "O", "O", "O", "O", "O", "O", "O", "O", "O", "In", "In", "In", "Al", "Al", "Al", "In", "In", "Al", "Al", "Al", "Al", "Al", "Ga", "Ga", "Ga", "Al", "Al", "Ga", "Ga", "O", "O", "O", "O", "O", "O", "O", "O", "O", "O", "O", "O", "O", "O", "O", "O", "O", "O", "O", "O", "O", "O", "O", "O", "O", "O", "O", "O", "O", "O", "In", "In", "Ga", "Ga", "Ga", "Ga", "Ga", "Ga", "Ga", "Ga", "Ga", "Ga", "Ga", "Ga", "Ga", "Ga", "Ga", "Ga", "Ga", "Ga"], "cell": [[12.254, 0.0, 0.0], [0.0, 3.039, 0.0], [5.696485, 0.0, 28.76202]], "positions": [[1.737739, 0.0, 0.656924], [12.64372, 0.0, 6.298119], [11.403019, 0.0, 12.054638], [8.059859, 1.5195, 0.504949], [6.898966, 1.5195, 6.312818], [5.635136, 1.5195, 12.036323], [5.595935, 0.0, 1.442606], [4.369654, 0.0, 7.199405], [3.052947, 0.0, 12.863383], [11.840627, 1.5195, 1.429073], [10.538905, 1.5195, 7.165584], [9.296264, 1.5195, 12.955666], [9.781031, 0.0, 2.601669], [8.52611, 0.0, 8.352832], [7.204862, 0.0, 14.044608], [3.266283, 1.5195, 2.288503], [1.970958, 1.5195, 8.020241], [12.97333, 1.5195, 13.894467], [1.191868, 0.0, 3.136475], [12.159284, 0.0, 8.851166], [7.724329, 1.5195, 3.423742], [6.460436, 1.5195, 9.183757], [5.345244, 0.0, 4.276929], [4.06174, 0.0, 10.004594], [11.416121, 1.5195, 4.285131], [10.146489, 1.5195, 10.038415], [9.315875, 0.0, 5.171214], [8.063178, 0.0, 10.917054], [2.806629, 1.5195, 5.156514], [13.745521, 1.5195, 10.893349], [7.715373, 0.0, 1.871534], [6.470868, 0.0, 7.654943], [5.125109, 0.0, 13.353601], [1.398303, 1.5195, 1.75989], [12.356996, 1.5195, 7.422958], [11.140419, 1.5195, 13.197368], [3.268563, 0.0, 3.817352], [1.960525, 0.0, 9.549055], [9.583883, 1.5195, 4.041854], [8.328397, 1.5195, 9.78104], [10.954021, 0.0, 1.227098], [9.668288, 0.0, 6.931268], [8.41513, 0.0, 12.674408], [4.640838, 1.5195, 1.03756], [3.394058, 1.5195, 6.851594], [14.305262, 1.5195, 12.615142], [12.291307, 0.0, 4.538065], [11.028825, 0.0, 10.284733], [6.311538, 1.5195, 4.617738], [5.031992, 1.5195, 10.351685], [10.314648, 0.0, 17.874807], [8.959521, 0.0, 23.64746], [4.175696, 1.5195, 17.702154], [15.126666, 1.5195, 23.486429], [13.949138, 0.0, 18.590815], [12.600669, 0.0, 24.3771], [8.027272, 1.5195, 18.709922], [6.680825, 1.5195, 24.467071], [5.805014, 0.0, 19.838538], [16.702179, 0.0, 25.614038], [11.767276, 1.5195, 19.732901], [10.414294, 1.5195, 25.49757], [11.015554, 0.0, 14.598526], [9.735405, 0.0, 20.45615], [8.384381, 0.0, 26.229668], [5.001503, 1.5195, 14.865325], [15.919382, 1.5195, 20.597075], [14.572027, 1.5195, 26.389679], [14.805176, 0.0, 15.648652], [13.524474, 0.0, 21.457475], [12.165412, 0.0, 27.24342], [8.867443, 1.5195, 15.837256], [7.511087, 1.5195, 21.578166], [6.14693, 1.5195, 27.286978], [6.632362, 0.0, 16.635735], [5.274996, 0.0, 22.413969], [16.21087, 0.0, 28.256968], [12.532359, 1.5195, 16.488203], [11.233828, 1.5195, 22.281379], [9.90117, 1.5195, 28.038397], [16.011325, 0.0, 19.060135], [14.674228, 0.0, 24.835873], [9.898762, 1.5195, 19.055186], [8.542234, 1.5195, 24.819021], [12.871179, 0.0, 15.300591], [11.615107, 0.0, 21.120737], [10.26247, 0.0, 26.866019], [6.985535, 1.5195, 15.479158], [5.607821, 1.5195, 21.259154], [16.495702, 1.5195, 27.073387], [7.043702, 0.0, 18.428182], [5.690946, 0.0, 24.207251], [12.95395, 1.5195, 18.286133], [11.61353, 1.5195, 24.074655], [9.853064, 0.0, 16.07562], [8.493136, 0.0, 21.859256], [7.106925, 0.0, 27.60948], [3.539519, 1.5195, 16.011194], [14.503919, 1.5195, 21.790057], [13.147963, 1.5195, 27.566004]]}}, "run_times": ["r²SCAN relaxation of a strained layer in the DFT code (20 atoms): 36 s on 16 vCPUs (AMD EPYC).", "r²SCAN bands and permittivity of a strained layer in the DFT code (20 atoms): 65 s on 16 vCPUs (AMD EPYC).", "r²SCAN, HSE06, dielectric-dependent hybrid and spin–orbit levels of a strained layer in the DFT code (20 atoms): 93 s on 16 vCPUs (Intel Xeon).", "r²SCAN relaxation of a strained layer in the DFT code (20 atoms): 48 s on 16 vCPUs (AMD EPYC).", "r²SCAN bands and permittivity of a strained layer in the DFT code (20 atoms): 403 s on 16 vCPUs (AMD EPYC).", "r²SCAN, HSE06, dielectric-dependent hybrid and spin–orbit levels of a strained layer in the DFT code (20 atoms): 144 s on 16 vCPUs (Intel Xeon).", "r²SCAN relaxation of the superlattice (100 atoms): 211 s on 16 vCPUs (Intel Xeon)."]}